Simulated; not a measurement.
{"series": "Loss of NH3 from MCl4(NH3) as a neutral molecule, in the gas", "what_changes": "the central atom, M", "about": "These values are gathered from the members' own records, and the series may have further members that aren't given here. A pair of members is compared in the methods that have both. The methods disagree on it if two put it in opposite orders, each by more than any stated margin, and it's otherwise too close to tell if one is within that margin. Signs are counted likewise. A percentage is null where the mean size is within the margin. Agreement between methods doesn't show that they're right.", "quantities": [{"quantity": "the reaction's enthalpy at 298 K, in kJ/mol", "methods_and_checks": ["Single points, in Gaussian bases, on PBE0-D3(BJ) structures, with shared vibrational and spin–orbit terms. CCSD(T) is in a triple-zeta basis, with MP2's correction to quadruple zeta. A member may never have been made. The check that follows covers only the members that are marked as within it. On 25 measured binding enthalpies of neutral ligands (mostly CO on transition metals, and amines and ethers on group 13), ωB97M-V is off by a mean of 13 kJ/mol (12%), and misses the marks that were set beforehand."], "members": [{"member": "TiCl4(NH3)", "ωB97M-V": 65.2, "PBE0-D3(BJ)": 66.1, "r²SCAN-D4": 64.5, "ωB97M(2)": 64.6, "CCSD(T)": 65.6}, {"member": "ZrCl4(NH3)", "ωB97M-V": 93.8, "PBE0-D3(BJ)": 90.8, "r²SCAN-D4": 89.6, "ωB97M(2)": 93.5, "CCSD(T)": 92.4}, {"member": "HfCl4(NH3)", "ωB97M-V": 96.1, "PBE0-D3(BJ)": 93.2, "r²SCAN-D4": 92.0, "ωB97M(2)": 96.5, "CCSD(T)": 94.8}, {"member": "GeCl4(NH3)", "ωB97M-V": 15.3, "PBE0-D3(BJ)": 18.0, "r²SCAN-D4": 18.9, "ωB97M(2)": 12.7, "CCSD(T)": 9.4}, {"member": "SnCl4(NH3)", "ωB97M-V": 61.5, "PBE0-D3(BJ)": 62.2, "r²SCAN-D4": 65.7, "ωB97M(2)": 60.1, "CCSD(T)": 57.2}], "agreement": {"margin": 4.0, "all methods": {"on_each_member's_sign": {"agree": 5, "disagree": 0}, "on_each_pair's_order": {"agree": 8, "disagree": 0, "too_close_to_tell": 2}}, "PBE0-D3(BJ) against ωB97M-V": {"on_each_member's_sign": {"agree": 5, "disagree": 0}, "on_each_pair's_order": {"agree": 8, "disagree": 0, "too_close_to_tell": 2}, "mean_difference": -0.32, "mean_absolute_difference_as_percent_of_the_mean_size": 3.1, "mean_absolute_difference_in_changes_between_members_as_percent_of_their_mean_size": 7.8}, "r²SCAN-D4 against ωB97M-V": {"on_each_member's_sign": {"agree": 5, "disagree": 0}, "on_each_pair's_order": {"agree": 8, "disagree": 0, "too_close_to_tell": 2}, "mean_difference": -0.24, "mean_absolute_difference_as_percent_of_the_mean_size": 5.1, "mean_absolute_difference_in_changes_between_members_as_percent_of_their_mean_size": 12.6}, "ωB97M(2) against ωB97M-V": {"on_each_member's_sign": {"agree": 5, "disagree": 0}, "on_each_pair's_order": {"agree": 8, "disagree": 0, "too_close_to_tell": 2}, "mean_difference": -0.9, "mean_absolute_difference_as_percent_of_the_mean_size": 1.6, "mean_absolute_difference_in_changes_between_members_as_percent_of_their_mean_size": 3.7}, "CCSD(T) against ωB97M-V": {"on_each_member's_sign": {"agree": 5, "disagree": 0}, "on_each_pair's_order": {"agree": 8, "disagree": 0, "too_close_to_tell": 2}, "mean_difference": -2.5, "mean_absolute_difference_as_percent_of_the_mean_size": 4.0, "mean_absolute_difference_in_changes_between_members_as_percent_of_their_mean_size": 8.0}}}, {"quantity": "the length of the bond that breaks, in Å", "methods_and_checks": ["Relaxed in PBE0-D3(BJ), in the DFT code. On 33 measured gas-phase bond lengths, PBE0-D3(BJ) is off by a mean of 0.009 Å (0.5%), and passes the marks that were set beforehand."], "members": [{"member": "TiCl4(NH3)", "PBE0-D3(BJ)": 2.273}, {"member": "ZrCl4(NH3)", "PBE0-D3(BJ)": 2.417}, {"member": "HfCl4(NH3)", "PBE0-D3(BJ)": 2.39}, {"member": "GeCl4(NH3)", "PBE0-D3(BJ)": 2.22}, {"member": "SnCl4(NH3)", "PBE0-D3(BJ)": 2.34}]}]}